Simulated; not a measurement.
{"formula": "C2H6N10", "space_group": "P-1", "property": "effective masses", "method": {"name": "r²SCAN+rVV10 without spin–orbit coupling or phonons, as the bare bands' conductivity masses, averaged over each edge's carriers at 300 K", "program": "The DFT code and BoltzTraP2 26.3.1"}, "notes": ["A carrier's mass is the harmonic mean over directions.", "The distance to the next band is the least at one k-point, among the states within 0.1 eV of the edge.", "Values are capped at 50 mₑ. A heavier mass is only rough, and the interpolation's noise can make it far too light.", "Coordinates of k are in the reciprocal axes of the conventional cell.", "The remaining notes are on the crystal's structure and ground state.", "In a crystal of molecules, the gap in r²SCAN+rVV10 was typically 35 to 45% narrower than by G₀W₀ in our tests."], "caution": "Some of these results are doubtful; see the notes after them.", "values": {"electron_mass_mₑ": 8.6, "electron_masses_by_direction_mₑ": {"at 6° from c": 5.2, "at 25° from [110]": 9.5, "at 16° from [1−10]": 19}, "electron_density_of_states_mass_mₑ": 10, "effective_density_of_conduction_states_at_300_K_per_cm3": 7.9e+20, "conduction_bottom_at": "zone-boundary point k = (0.5, 0, −0.5)", "distance_to_the_next_conduction_band_eV": 0.01, "hole_mass_mₑ": 11, "hole_masses_by_direction_mₑ": {"along a": 3.7, "at 19° from the normal to the ac plane": "over 50", "at 11° from [01−1]": "over 50"}, "hole_density_of_states_mass_mₑ": 13, "effective_density_of_valence_states_at_300_K_per_cm3": 1.2e+21, "valence_top_at": "Γ", "distance_to_the_next_valence_band_eV": 0.12}, "structure": {"cell": {"a": 5.157, "b": 7.071, "c": 9.94, "alpha": 102.67, "beta": 102.41, "gamma": 102.61}, "sites": [["C", "2i", 0.0851, 0.2402, 0.1645], ["C", "2i", 0.1705, 0.9144, 0.7195], ["H", "2i", 0.2501, 0.8661, 0.0253], ["H", "2i", 0.2291, 0.9662, 0.6333], ["H", "2i", 0.2683, 0.3747, 0.0359], ["H", "2i", 0.2787, 0.3749, 0.4915], ["H", "2i", 0.3831, 0.1703, 0.4406], ["H", "2i", 0.4769, 0.4163, 0.2123], ["N", "2i", 0.0876, 0.2057, 0.2939], ["N", "2i", 0.0863, 0.6988, 0.3844], ["N", "2i", 0.0999, 0.3593, 0.8393], ["N", "2i", 0.1357, 0.4049, 0.7217], ["N", "2i", 0.1433, 0.7725, 0.1937], ["N", "2i", 0.1689, 0.8594, 0.9202], ["N", "2i", 0.2594, 0.8091, 0.3323], ["N", "2i", 0.2938, 0.3504, 0.1349], ["N", "2i", 0.323, 0.2856, 0.4094], ["N", "2i", 0.3294, 0.956, 0.8482]], "relaxed_in": "r²SCAN+rVV10", "starting_structure": "a measured one from the Crystallography Open Database"}, "ground_state": {"method": "r²SCAN+rVV10", "program": "dft", "energy_above_hull_meV_per_atom": 287, "magnetic_order": "none"}, "notes_on_the_results": {"notes": ["Holes, whose edge lies at Γ: 3.74 mₑ along a, 100 at 19° from the normal to the ac plane and 190 at 11° from [01−1], with a harmonic mean of 10.6. Their density-of-states mass, with all bands and valleys, is 13.3 mₑ. At the edge's own wavevector, the next band lies 0.18 eV lower. Among the states within 0.1 eV of the edge, that vertical distance falls to about 0.12 eV.", "HSE06 puts the valence top at zone-boundary point k = (0, 0.5, 0), so the holes' masses may differ from these.", "The remaining notes are on the crystal's structure and ground state.", "Its volume ends 5% smaller than in the measured structure from which it began. The calculation leaves out thermal and zero-point expansion."], "on_the_method": {"known_error": "We have no test on crystals of molecules or on bands as narrow as its electrons' and holes', whose masses depend strongly on the functional, and whose real carriers often hop as small polarons."}}, "run_times": {"this_property": ["r²SCAN+rVV10 single point with band energies, 5 runs (36 atoms, 36 k-points): from 8 s (bands at 1 k-point) to 54 s (bands at 320 k-points) on 16 vCPUs, summing to 2.6 min.", "BoltzTraP2, band interpolation and Boltzmann transport (36 atoms, 8 bands, 347 irreducible k-points): 4 s on 4 vCPUs (AMD EPYC).", "Together these used 43 vCPU-minutes."]}}